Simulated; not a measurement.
{"formula": "Rh2Ir7Pt", "space_group": "P-1", "property": "relaxed structure and formation energy", "method": {"name": "r²SCAN", "program": "dft", "known_error": "On alloys and other crystals with few anions or none in our tests, it missed measured formation enthalpies by 0.05 eV per atom and volumes by 1.5% on average. Its competing phases and elements may have used any of our builds. Put on one zero, their energies agreed within 0.13 meV per atom in nine of ten, but about one magnetic run in fifty ended in another state."}, "notes": ["A learned potential took the relaxation's first steps, and DFT finished it. No distortion of lower symmetry was looked for, except any that an order of spins or orbitals brings, so the crystal may be unstable against one.", "The values with spin–orbit coupling rest on a further run, with no atom moved. All the others leave it out.", "The hull is built from a list of measured and predicted phases of these elements, in the same method. Most of those were relaxed by a learned potential and then loosely by DFT, which in a few left the potential's cell as it was.", "In our tests the cohesive energies of 22 transition metals missed by 0.4 eV per atom on average, and a compound carries its elements' errors in proportion.", "The states at the Fermi level are averaged over about 0.1 eV.", "A label such as Ir1 counts that element's sites, in the structure's order.", "The formation energy is relative to fcc Rh, fcc Ir and fcc Pt.", "Our list of phases has no other structure of this formula, so none was compared."], "values": {"formation_energy_eV_per_atom": 0.008, "energy_above_hull_meV_per_atom": 29, "cohesive_energy_eV_per_atom": 6.64, "band_gap_eV": 0.0, "states_at_fermi_level_per_eV_per_atom": 1.03, "unenhanced_sommerfeld_coefficient_mJ_per_K2_per_mol_of_atoms": 2.43, "density_g_per_cm3": 20.42, "volume_Å3_per_atom": 14.2, "magnetic_order": "none", "formation_energy_with_spin_orbit_eV_per_atom": 0.0, "band_gap_with_spin_orbit_eV": 0.0, "states_at_fermi_level_with_spin_orbit_per_eV_per_atom": 1.04, "dimensions_of_bonding": 3, "is_polar": false, "nearest_neighbours_Å": {"Ir–Ir": 2.69, "Rh–Ir": 2.69, "Ir–Pt": 2.72}, "neighbours": {"Rh": "9 Ir at 2.69 to 2.74 Å, 2 Rh at 2.69 and 2.70 Å and 1 Pt at 2.74 Å [cuboctahedron]", "Ir1": "8 Ir (2 at 2.70, 4 at 2.71 and 2 at 2.72 Å) and 4 Rh at 2.71 Å [cuboctahedron]", "Ir2": "3 Rh (1 at 2.69, 1 at 2.72 and 1 at 2.73 Å), 7 Ir at 2.70 to 2.74 Å and 2 Pt at 2.72 Å [cuboctahedron]", "Ir3": "3 Rh (1 at 2.69, 1 at 2.71 and 1 at 2.74 Å), 8 Ir at 2.69 to 2.74 Å and 1 Pt at 2.74 Å [cuboctahedron]", "Ir4": "9 Ir at 2.69 to 2.76 Å, 2 Pt at 2.72 and 2.73 Å and 1 Rh at 2.73 Å [cuboctahedron]", "Pt": "10 Ir (6 at 2.72, 2 at 2.73 and 2 at 2.74 Å) and 2 Rh at 2.74 Å [cuboctahedron]"}, "lowest_mixture_of_other_formulas": [{"formula": "RhIr8", "space_group": "I4/mmm", "share_of_atoms": 0.727, "formation_energy_eV_per_atom": -0.012, "structure_is_from": "Alexandria"}, {"formula": "Rh2IrPt", "space_group": "P4/mmm", "share_of_atoms": 0.215, "formation_energy_eV_per_atom": -0.05, "structure_is_from": "our own calculations"}, {"formula": "RhPt4", "space_group": "I4/m", "share_of_atoms": 0.058, "formation_energy_eV_per_atom": -0.02, "structure_is_from": "Alexandria"}], "energy_above_that_mixture_meV_per_atom": 29}, "structure": {"cell": {"a": 4.706, "b": 4.705, "c": 7.195, "alpha": 102.58, "beta": 109.07, "gamma": 99.58}, "sites": [["Rh", "2i", 0.4024, 0.7022, 0.9034], ["Ir", "1a", 0, 0, 0], ["Ir", "2i", 0.2015, 0.1003, 0.7015], ["Ir", "2i", 0.2021, 0.6012, 0.1985], ["Ir", "2i", 0.3969, 0.1951, 0.3978], ["Pt", "1g", 0, 0.5, 0.5]], "relaxed_in": "r²SCAN", "before_relaxation": {"source": "a calculated one from the Alexandria database", "space_group": "P-1", "cell": {"a": 4.744, "b": 4.748, "c": 7.25, "alpha": 102.67, "beta": 109.05, "gamma": 99.41}, "sites": [["Rh", "2i", 0.4016, 0.7023, 0.9036], ["Ir", "1a", 0, 0, 0], ["Ir", "2i", 0.201, 0.1, 0.7009], ["Ir", "2i", 0.2018, 0.6016, 0.1989], ["Ir", "2i", 0.3976, 0.1951, 0.3978], ["Pt", "1g", 0, 0.5, 0.5]]}}, "notes_on_the_results": {"notes": ["No lower state came from starting with parallel or opposed spins."]}, "run_times": {"relaxation_and_ground_state": ["The learned potential PET-MAD, first guess at the structure, which DFT may not use (10 atoms): 11 s on 4 vCPUs (AMD EPYC).", "r²SCAN single point (10 atoms, 75 k-points, spin-polarised): 24 s on 4 vCPUs (AMD EPYC).", "r²SCAN single point, 22 runs: from 7 s (10 atoms, 240 k-points, light settings) to 32 s (20 atoms, 140 k-points, spin-polarised, light settings) on 16 vCPUs (AMD EPYC), summing to 6.2 min.", "r²SCAN relaxation, 2 runs (10 atoms): 17 s (300 k-points, 5 steps) and 32 s (672 k-points, 4 steps) on 16 vCPUs (AMD EPYC).", "r²SCAN single point with band energies (10 atoms, 405 k-points, bands at 850 k-points): 30 s on 16 vCPUs (AMD EPYC).", "r²SCAN single point with density of states (10 atoms, 144 k-points, 1,152-point k-mesh for the density of states): 17 s on 16 vCPUs (AMD EPYC).", "r²SCAN+SOC single point with density of states (10 atoms, 144 k-points, 1,152-point k-mesh for the density of states): 83 s on 16 vCPUs (AMD EPYC).", "Together these used 2.5 vCPU-hours."]}}